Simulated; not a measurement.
{"formula": "MnPd2O6", "space_group": "P-31m", "property": "phonon spectrum", "method": {"name": "harmonic phonons by finite displacements in r²SCAN+rVV10", "program": "The DFT code for the forces and phonopy 4.13 for the interpolation, with our own scripts for the force constants and sums", "known_error": "In our tests of r²SCAN on magnetic insulators, mostly with a U, the highest optical frequency at Γ, without any longitudinal shift, was typically 1% from the measured one and at worst 35% (17 crystals), and the entropy, which lacks the spins' part, up to 22% too low (4)."}, "notes": ["The force constants are from frozen waves at 4 distinct wavevectors, on a superlattice that is at least 8 Å across.", "The LO–TO splitting is from Born charges and ε∞ found by perturbation theory with PBEsol+U, on the crystal as relaxed in PBEsol+U, with a U of 3.9 eV on Mn, so the longitudinal modes and the highest frequency are less sure than the rest.", "The optical frequencies at Γ are without the shift of the longitudinal modes.", "The sums over the modes are given whether or not the crystal survives to each temperature, and leave out anharmonicity, thermal expansion and the spins' part.", "An instability between the calculated wavevectors could be missed, as could a weak one to a uniform strain.", "The Debye temperature is that of a Debye spectrum with the same mean frequency, and can lie far from the usual one, which rests on the sound waves.", "The dispersion's lines are in the reciprocal axes of the conventional cell, and run from Γ up to the wave that doubles the primitive cell. A point with * is interpolated, which is least sure for the lowest branches, and can make a real mode imaginary. At ζ = 0 the longitudinal modes have their shift for that direction. On a superlattice under 10 Å across, a low mode with * can be off by half or more, as one was in our test of HfVGe.", "The remaining notes are on the crystal's structure and ground state.", "Without a U, the gap in r²SCAN+rVV10 of a compound with moments on an open d shell can be several times too narrow.", "r²SCAN+rVV10 can choose the wrong magnetic order, or give one to a crystal that really has none."], "caution": "Some of these results are doubtful; see the notes after them.", "values": {"has_imaginary_modes": false, "highest_frequency_cm-1": 631, "optical_frequencies_at_gamma_cm-1": [169, 193, 313, 313, 346, 346, 406, 481, 483, 483, 497, 497, 503, 503, 520, 520, 538, 567, 567, 567, 567, 581, 590, 599], "highest_longitudinal_frequency_at_gamma_cm-1": 631, "frequencies_at_zone_boundary_cm-1": {"A": [41, 41, 70, 190, 217, 315, 315, 346, 346, 421, 471, 471, 489, 489, 492, 516, 516, 518, 518, 523, 576, 582, 582, 586, 586, 594, 616], "M": [104, 105, 175, 185, 203, 231, 247, 293, 369, 440, 440, 464, 488, 512, 516, 518, 531, 535, 542, 544, 550, 563, 566, 577, 594, 612, 626], "L": [106, 112, 174, 187, 205, 228, 242, 287, 366, 430, 438, 472, 493, 503, 507, 529, 530, 535, 542, 552, 555, 561, 572, 580, 585, 592, 608]}, "dispersion_cm-1": {"(ζ, 0, 0)": {"ζ = 0": [0, 0, 0, 169, 193, 313, 313, 346, 349, 406, 481, 483, 483, 497, 499, 503, 520, 520, 538, 560, 567, 567, 567, 581, 590, 599, 631], "ζ = 1/4*": [39, 92, 137, 159, 188, 271, 274, 343, 358, 434, 453, 457, 485, 504, 505, 513, 537, 539, 545, 553, 553, 569, 570, 575, 588, 599, 630], "ζ = 1/2": [104, 105, 175, 185, 203, 231, 247, 293, 369, 440, 440, 464, 488, 512, 516, 518, 531, 535, 542, 544, 550, 563, 566, 577, 594, 612, 626]}, "(ζ, ζ, 0)": {"ζ = 0": [0, 0, 0, 169, 193, 313, 313, 346, 349, 406, 481, 483, 483, 497, 499, 503, 520, 520, 538, 560, 567, 567, 567, 581, 590, 599, 631], "ζ = 1/3*": [130, 130, 156, 187, 203, 203, 283, 310, 310, 463, 463, 466, 492, 492, 507, 522, 522, 537, 538, 538, 552, 561, 561, 575, 613, 613, 621], "ζ = 1/2": [104, 105, 175, 185, 203, 231, 247, 293, 369, 440, 440, 464, 488, 512, 516, 518, 531, 535, 542, 544, 550, 563, 566, 577, 594, 612, 626]}, "(0, 0, ζ)": {"ζ = 0": [0, 0, 0, 169, 194, 313, 313, 346, 346, 407, 481, 483, 483, 497, 497, 503, 503, 520, 520, 538, 567, 567, 567, 567, 581, 599, 600], "ζ = 1/4*": [29, 29, 50, 179, 206, 314, 314, 346, 346, 414, 475, 475, 487, 494, 494, 509, 509, 519, 519, 530, 575, 575, 577, 577, 579, 597, 609], "ζ = 1/2": [41, 41, 70, 190, 217, 315, 315, 346, 346, 421, 471, 471, 489, 489, 492, 516, 516, 518, 518, 523, 576, 582, 582, 586, 586, 594, 616]}}, "density_of_states": {"bin_width_cm-1": 40, "percent_of_modes": [0, 2, 3, 4, 7, 4, 4, 3, 5, 1, 2, 9, 13, 21, 16, 6]}, "mean_frequency_cm-1": 426, "mean_frequency_by_element_cm-1": {"Mn": 317, "Pd": 267, "O": 497}, "debye_temperature_of_the_mean_frequency_K": 817, "widest_gap_cm-1": 37, "branch_groups": [{"branches": 9, "range_cm-1": [0, 369], "kinetic_energy_percent": {"Pd": 53, "Mn": 25, "O": 22}}, {"branches": 18, "range_cm-1": [406, 631], "kinetic_energy_percent": {"O": 89}}], "zero_point_energy_meV_per_atom": 79.2, "vibrational_free_energy_meV_per_atom": {"50 K": 79, "100 K": 78, "200 K": 72, "298 K": 61, "600 K": -9, "1000 K": -155}, "vibrational_entropy_J_per_K_mol_atoms": {"50 K": 0.8, "100 K": 2.9, "200 K": 8.5, "298 K": 14.5, "600 K": 28.8, "1000 K": 40.8}, "isochoric_heat_capacity_J_per_K_mol_atoms": {"50 K": 1.7, "100 K": 4.8, "200 K": 12.3, "298 K": 17.4, "600 K": 22.6, "1000 K": 24.1}, "isochoric_specific_heat_at_298_K_J_per_g_K": 0.43, "mean_on_site_force_constant_N_per_m": {"Mn": 391, "Pd": 611, "O": 246}, "rms_displacement_along_one_axis_at_298_K_Å": {"Mn": 0.069, "Pd": 0.065, "O": 0.078}, "rms_displacement_along_one_axis_at_0_K_Å": {"Mn": 0.036, "Pd": 0.03, "O": 0.051}, "rms_displacement_by_axis_at_298_K_Å": {"Mn": {"c": 0.091, "perpendicular to c": 0.054}, "Pd": {"c": 0.087, "perpendicular to c": 0.05}, "O": {"c": 0.092, "perpendicular to c": 0.069}}}, "structure": {"cell": {"a": 5.163, "c": 4.27}, "sites": [["Mn", "1a", 0, 0, 0], ["Pd", "2c", "1/3", "2/3", 0], ["O", "6k", 0.3208, 0, 0.2256]], "relaxed_in": "r²SCAN+rVV10", "starting_structure": "a calculated one from the Alexandria database"}, "ground_state": {"method": "r²SCAN+rVV10", "program": "dft", "energy_above_hull_meV_per_atom": 70, "magnetic_order": "ferromagnetic", "kind_of_order_is_decided_in_this_method": false}, "notes_on_the_results": {"notes": ["The zone's boundary is listed only where a wave doubles the cell. The softest mode there has 60% of its kinetic energy on Pd, 25% on O and 16% on Mn, and moves the atoms mostly perpendicular to c.", "The displacements are rough, since they rest on long waves that slide layers, chains or molecules past one another.", "The forces are those of its calculated ferromagnetic order at 0 K.", "The remaining notes are on the crystal's structure and ground state.", "The magnetic order is undecided, since the lowest states are too close to rank with confidence.", "The gap depends on the order: in r²SCAN+rVV10 and on the same k-points, another state, with opposed spins and no net moment, has a gap that is 0.20 eV wider."]}, "run_times": {"this_property": ["r²SCAN+rVV10 single point (9 atoms, 288 k-points, spin-polarised): 19 s on 4 vCPUs (AMD EPYC).", "r²SCAN+rVV10 single point, 30 runs (spin-polarised): from 14 s (9 atoms, 288 k-points) to 36 s (18 atoms, 144 k-points) on 16 vCPUs, summing to 12 min.", "PBEsol+U single point (9 atoms, 96 k-points, spin-polarised): 6 s on 4 vCPUs (AMD EPYC).", "PBEsol+U relaxation, 2 runs (9 atoms, 96 k-points, spin-polarised): 7 s (2 steps) and 20 s (9 steps) on 4 vCPUs (AMD EPYC).", "PBEsol+U relaxation (9 atoms, 392 k-points, spin-polarised, 2 steps): 9 s on 16 vCPUs (AMD EPYC).", "PBEsol+U single point with band energies, 2 runs (9 atoms, 392 k-points, spin-polarised): 14 s (bands at 36 k-points) and 26 s (bands at 84 k-points) on 4 vCPUs (AMD EPYC).", "PBEsol+U DFPT permittivity and Born charges with their ground state (9 atoms, 150 k-points, further k-points of its own for the field's response, spin-polarised): 33 s on 16 vCPUs (AMD EPYC).", "phonopy, phonon spectrum and thermal properties from given force constants (9 atoms): 5 s on 4 vCPUs (AMD EPYC).", "phonopy, phonon density of states from given force constants (9 atoms): 3 s on 4 vCPUs (AMD EPYC).", "phonopy, phonon dispersion from given force constants (9 atoms): 1 s on 4 vCPUs (AMD EPYC).", "Together these used 3.6 vCPU-hours."]}}